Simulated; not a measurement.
{"material": "Pbcn FeAl₃Si₂(001) on Fm-3m ScSb(100)", "family": "joints between two conductors", "design": {"substrate": "ScSb", "film": "FeAl3Si2", "fit": 1}, "method": "One abrupt interface between two stoichiometric slabs in vacuum, at 0 K, with the film strained to the substrate. Indices are on the axes of each space group's standard setting. Each crystal was relaxed beforehand in r²SCAN+rVV10 in VASP. The learned potential PET-MAD ranked its faces and endings, and with D3 chose the arrangement, and but for magnetic metals and some other magnets set the film's thinning and inner displacements and each slab's far face, which DFT holds as they are. r²SCAN+rVV10 in our DFT code (PAW, 480 eV, dipole correction) relaxed up to 6 Å on each side of the interface, and the same atoms of each slab alone, for up to three pairs of endings. The values are those of the pair with the highest work of separation less the cost of its two cuts, which is the potential's less what the bare slabs gain in DFT.", "check_against_measurements": {"summary": "The works were compared with published values for 30 pairs. The 6 pairs of solid elements, whose values rest on estimated surface energies, were 0.27 J/m² off (root mean square), but the 24 of a metal on a carbide, nitride or boride, mostly measured as liquid drops and then raised by 28% (the median by which the solid metals' calculated surface energies exceed their liquids' measured surface tensions), were 1.3 J/m² too high on average, and their differences hardly beat predicting none (1.15 against 1.26 J/m²). The work functions of 41 faces, nearly all of elements, were 0.31 eV off, and 0.11 eV too low on average. Works between other compounds, and the distance, are unchecked. About a fifth of the library was added after this comparison: most of its magnets, ordered alloys and semimetals, every crystal of over 24 atoms, and those with Pr, Nd or a noble gas.", "properties": {"work of separation": {"bar": "missed, with an error in a change of 1.18 J/m², against a bar of 0.45 and 1.44 for predicting no change", "least_change_taken_as_resolved": "1.45 J/m²"}, "contact potential": {"bar": "missed, with an error in a change of 0.41 eV, against a bar of 0.30 and 0.82 for predicting no change", "least_change_taken_as_resolved": "0.45 eV"}}}, "warnings": ["Nothing tests how far the two crystals would react in time, or whether this interface could be grown. Other faces, endings or oxygen contents can give very different values."], "substrate": {"formula": "ScSb", "space_group": "Fm-3m", "lattice_lengths_A": [5.872, 5.872, 5.872], "face": "(100)", "cells_in_the_ending": 1, "outer_planes_before_relaxing": "ScSb, ScSb at 2.9 Å", "on_the_relaxed_bare_face": "each element's outermost atom lies at a depth of 0.0 Å for Sb and 0.3 Å for Sc", "bare_work_function_eV": 4.26}, "film": {"formula": "FeAl3Si2", "space_group": "Pbcn", "lattice_lengths_A": [6.012, 6.014, 9.382], "face": "(001)", "cells_in_the_ending": 1, "outer_planes_before_relaxing": "Al₂, Al₂Si₂ at 1.4 Å, Fe₂ at 2.3 Å", "on_the_relaxed_bare_face": "each element's outermost atom lies at a depth of 0.0 Å for Al, 1.7 Å for Si and 2.5 Å for Fe", "note": "The lattice lengths are the unstrained crystal's, and the bare levels the strained film's.", "bare_work_function_eV": 4.7}, "fit": "1 cell of FeAl₃Si₂(001) on 2 of ScSb(100), with [010] along [001], in 34.5 Å² and 52 atoms; the film is strained by −2.3% and −2.4% in the plane and +1.3% along its normal", "values": {"work_of_separation_J_per_m2": 1.66, "shortest_distance_across_A": 2.76, "contact_potential_eV": 0.44}, "standard_errors": {}, "definitions": {"work_of_separation_J_per_m2": "The energy to part the interface into two relaxed slabs, with the film still strained.", "shortest_distance_across_A": "The shortest distance between an atom of the substrate and one of the film.", "contact_potential_eV": "The film's work function less the substrate's, on the bare faces that join."}, "search": ["the learned potential PET-MAD, with D3's dispersion, relaxed 30 placings of 3 pairs of endings, and has a work of separation of 1.82 J/m² for this one", "ScSb ends, before relaxing and in one cell of its face, in ScSb, ScSb at 2.9 Å", "FeAl₃Si₂ ends, before relaxing and in one cell of its face, in Al₂, Al₂Si₂ at 1.4 Å, Fe₂ at 2.3 Å"], "other_endings": ["in the same DFT with FeAl₃Si₂ ending in Al₂Si₂, Fe₂ at 1.1 Å, Al₂Si₂ at 2.0 Å, which ranks 0.25 J/m² behind: contact potential −0.05 eV and work of separation 1.41 J/m², with a bare work function of 4.21 eV for FeAl₃Si₂ and Al–Sb nearest across (its joined cell's furthest atom, of Sc, moved 0.19 Å)", "in the same DFT with FeAl₃Si₂ ending in Al, Al₂Si₂ at 1.4 Å, Fe₂ at 2.3 Å (the cut goes through a plane of Al₂, and leaves it partly filled, with Al), which ranks 0.33 J/m² behind: contact potential +0.49 eV and work of separation 1.37 J/m², with a bare work function of 4.75 eV for FeAl₃Si₂ and Al–Sb nearest across (its joined cell's furthest atom, of Si, moved 0.24 Å)"], "bonding": "shortest distance across 2.76 Å (Al–Sb, the film's atom first); contacts within 1.17 times their covalent radii and 0.7 Å of both atoms' shortest: Al–Sb 11.6 per nm² at 2.76–2.92 Å, Al–Sc 14.5 per nm² at 2.90–3.39 Å", "structure": {"cell_A": [[4.152, 4.152, 0.0], [-4.152, 4.152, 0.0], [0.0, 0.0, 38.4]], "symbols": "Sc Sb Sc Sb Sc Sb Sc Sb Sc Sb Sc Sb Sc Sb Sc Sb Al Al Si Si Fe Fe Si Si Al Al Al Al Al Al Si Si Fe Fe Si Si Al Al Al Al Al Al Si Si Fe Fe Si Si Al Al Al Al", "substrate_atoms": 16, "positions_from_the_learned_potential_A": [[2.07, 2.08, 7.56], [-0.0, 0.01, 7.26], [0.0, 0.0, 10.3], [2.08, 2.08, 10.39], [-2.07, 6.22, 13.33], [4.14, 4.14, 13.25], [-0.03, 0.05, 16.1], [-2.04, 6.22, 16.5], [-2.08, 2.08, 7.56], [-0.0, 4.16, 7.26], [0.0, 4.15, 10.3], [-2.08, 2.08, 10.39], [2.08, 6.23, 13.27], [0.0, 4.15, 13.2], [-0.04, 4.07, 15.98], [1.99, 6.21, 16.26], [-0.03, 4.94, 31.14], [-1.28, 2.04, 31.14], [-0.03, 7.5, 30.87], [1.28, 2.04, 30.86], [2.06, 4.09, 30.05], [-2.13, 4.13, 30.06], [-0.08, 3.39, 29.16], [1.32, 6.14, 29.16], [-0.1, 0.87, 28.97], [-1.2, 6.12, 28.97], [1.95, 4.01, 27.7], [-2.2, 4.02, 27.71], [-0.15, 3.08, 26.41], [1.02, 6.08, 26.42], [-0.15, 0.54, 26.26], [-1.51, 6.07, 26.26], [1.91, 3.98, 25.34], [-2.24, 3.98, 25.34], [-0.15, 4.7, 24.43], [-1.51, 1.91, 24.43], [-0.15, 7.23, 24.27], [1.02, 1.92, 24.27], [-2.19, 4.01, 22.98], [1.94, 4.03, 22.98], [-0.12, 5.0, 21.71], [-1.16, 1.96, 21.72], [-0.08, 7.59, 21.52], [1.33, 1.99, 21.53], [2.01, 4.11, 20.62], [-2.1, 4.11, 20.61], [-0.05, 3.3, 19.73], [1.22, 6.21, 19.91], [-0.05, 0.77, 19.38], [-1.27, 6.22, 19.52], [1.76, 4.29, 18.24], [-2.07, 3.92, 18.24]], "relaxed_positions_A": [[2.07, 2.08, 7.56], [-0.0, 0.01, 7.26], [0.0, 0.0, 10.3], [2.08, 2.08, 10.39], [-2.08, 6.24, 13.32], [4.14, 4.17, 13.24], [-0.03, 0.04, 16.09], [-2.07, 6.23, 16.41], [-2.08, 2.08, 7.56], [-0.0, 4.16, 7.26], [0.0, 4.15, 10.3], [-2.08, 2.08, 10.39], [2.06, 6.24, 13.29], [-0.01, 4.16, 13.19], [-0.04, 4.1, 15.98], [2.01, 6.21, 16.27], [0.0, 4.94, 31.2], [-1.25, 2.04, 31.2], [-0.0, 7.5, 30.93], [1.31, 2.04, 30.93], [2.09, 4.08, 30.12], [-2.1, 4.13, 30.12], [-0.05, 3.38, 29.23], [1.35, 6.14, 29.23], [-0.07, 0.87, 29.03], [-1.17, 6.12, 29.03], [1.98, 4.01, 27.77], [-2.17, 4.02, 27.77], [-0.12, 3.08, 26.48], [1.05, 6.08, 26.48], [-0.12, 0.54, 26.32], [-1.48, 6.07, 26.32], [1.94, 3.98, 25.41], [-2.21, 3.98, 25.41], [-0.12, 4.7, 24.49], [-1.48, 1.91, 24.49], [-0.12, 7.23, 24.33], [1.05, 1.92, 24.34], [-2.17, 4.02, 23.04], [1.97, 4.02, 23.04], [-0.09, 4.96, 21.75], [-1.18, 1.96, 21.75], [-0.06, 7.62, 21.55], [1.31, 1.98, 21.58], [2.01, 4.11, 20.65], [-2.09, 4.1, 20.65], [-0.04, 3.25, 19.79], [1.19, 6.21, 19.95], [-0.05, 0.76, 19.4], [-1.25, 6.22, 19.59], [1.74, 4.23, 18.27], [-2.04, 3.97, 18.26]], "largest_force_eV_per_A": 0.013}, "run_times": ["structure search with the learned potential PET-MAD and D3 (52 atoms): 99 s on 16 vCPUs (Intel Xeon).", "r²SCAN+rVV10 relaxation of a slab in our DFT code, 7 runs (16 to 52 atoms): 20 to 182 s each on 16 vCPUs (AMD EPYC, Intel Xeon).", "r²SCAN+rVV10 single point of a slab in our DFT code, 7 runs (16 to 52 atoms): 19 to 229 s each on 16 vCPUs (Intel Xeon)."]}